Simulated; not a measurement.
{"formula": "Rb2CuCl4", "space_group": "Cmce", "property": "the elastic constants, and the bulk, shear and Young's moduli, in a hybrid", "method": {"name": "small strains in a hybrid, starting from the crystal as relaxed in B3LYP", "program": "dft", "run_in": "B3LYP", "as_run": ["The DFT code strained the relaxed crystal in B3LYP. Its stresses aren't corrected for its coarse k-mesh, since we make no such correction for a magnetic insulator."], "in_general": "The crystal is strained slightly along each independent direction, in the hybrid that relaxed it and its own magnetic order. Each cell's atoms are relaxed on a coarse k-mesh, and r²SCAN's change of stress on a fine one corrects for that, except in a magnetic or correlated insulator, or where a strain nearly closes r²SCAN's gap. The moduli are Hill's means at 0 K. The DFT code relaxes the crystal and each strained cell's atoms, and gives the stresses. Our own scripts combine them and fit the constants."}, "notes": ["The DFT code strained the relaxed crystal in B3LYP. Its stresses aren't corrected for its coarse k-mesh, since we make no such correction for a magnetic insulator."], "caution": "Some of these results are doubtful; see the notes after them.", "values": {"bulk_modulus_in_GPa": null, "shear_modulus_in_GPa": null, "Young's_modulus_in_GPa": null}, "structure": {"cell": {"a": 15.758, "b": 7.495, "c": 7.495}, "sites": [["Rb", "8d", 0.3626, 0, 0], ["Cu", "4a", 0, 0, 0], ["Cl", "8d", 0.1511, 0, 0], ["Cl", "8f", 0, 0.2155, 0.2155]], "relaxed_in": "B3LYP", "starting_structure": "a measured one from the Crystallography Open Database"}, "notes_on_the_results": {"notes": ["Stiffness: a strain of about 1% moves atoms by up to 0.22 Å, too far for the stresses to be taken as linear in it, so there are no reliable elastic constants. The crystal is very soft along that motion, or unstable. Atoms of the site Cl1 move furthest, one of them roughly along c, under the strain ε₃ = +1%, ε₆ = −1.5% (x along a and y in the plane of a and b).", "A linear fit to the stresses all the same gives, in GPa, C₁₁ = 34.1, C₁₂ = 9.6, C₁₃ = 10.8, C₂₂ = 8.4, C₂₃ = 7.9, C₃₃ = 10.4, C₄₄ = 9.8, C₅₅ = 4.9, C₆₆ = 4.8 (atoms relaxed under strains of about 1%, x along a and y in the plane of a and b). Hill's mean of those gives a bulk modulus of 10.2 GPa and a shear modulus of 4.0 GPa. These numbers may be far off, and don't count as results."]}, "run_times": {"this_calculation": ["B3LYP relaxation in a fixed cell for the elastic constants, 7 runs (14 atoms, 3×3×3 k-mesh, spin-polarised): from 67 s (4 steps) to 5.0 min (9 steps) on 16 vCPUs, summing to 17 min."]}}